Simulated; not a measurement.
{"formula": "Mg2HgS3", "space_group": "Fdd2", "property": "point defect", "of": {"defect": "Fe on Mg's site", "site": ["Mg", "8a", 0, 0, 0]}, "method": {"name": "r²SCAN supercell at one k-point, searched from several starting structures in PBEsol, corrected for its size, and set against HSE06's band edges", "program": "VASP 6.6.1, with our DFT code for the band edges and the permittivity, and pydefect 0.10.1 for the correction", "known_error": "Twenty-nine levels of Ti to Cu, nearly all in tetrahedral semiconductors, were 0.2 eV from measured ones on average, but both in gaps of over 3.5 eV were 0.8 too high; formation energies were 0.5 eV off for Schottky and Frenkel pairs, nearly all in halides, and a like calculation of neutral oxygen vacancies was 0.8 eV off."}, "notes": ["Where Fe has a partly filled d or f shell, its levels are less sure, since r²SCAN misplaces such a shell.", "An electron that might trap itself beside it wasn't sought. Only the nearest neighbours are listed, so longer bonds may be left out. HSE06 often makes so wide a gap too narrow, by a few tenths of an eV or, in the widest, by over 2 eV, so levels may lie further from one edge or both than is given, and one just inside the true gap may be missed. The edges' error also passes into the formation energies of charged states, and of those with a shallow or localised carrier.", "The remaining notes are on the crystal's structure and ground state.", "The gap in r²SCAN is typically 20 to 30% too narrow, by our tests."], "caution": "Some of these results are doubtful; see the notes after them.", "structure": {"cell": {"a": 8.116, "b": 24.353, "c": 11.504}, "sites": [["Mg", "8a", 0, 0, 0], ["Mg", "8a", 0, 0, 0.4986], ["Mg", "16b", 0.0015, 0.1657, 0.4978], ["Hg", "16b", 0.0004, 0.3312, 0.4989], ["S", "16b", 0, 0.2455, 0.3684], ["S", "16b", 0.0102, 0.0811, 0.875], ["S", "16b", 0.0092, 0.4173, 0.8775]], "relaxed_in": "r²SCAN", "starting_structure": "a calculated one from the Alexandria database"}, "values": {"host_band_gap_eV": 2.75, "stable_charges": [1, 0], "transition_levels": [{"charges": "+1/0", "above_valence_band_eV": 1.54, "below_conduction_band_eV": 1.2}], "formation_energy_with_fermi_level_at_valence_band_top_eV": {"+2": -1.18, "+1": -1.28, "0": 0.26, "-1": 3.2}, "formation_energy_with_fermi_level_in_mid_gap_eV": 0.09, "growth_for_these_energies": {"favours_the_defect": "most", "chemical_potentials_from_elements_at_0_K_eV": {"Fe": -0.67, "Mg": -2.87}, "in_equilibrium_with": ["the phases into which the crystal would decompose, in its place", "elemental Hg", "solid HgS from the Materials Project", "solid MgS from the Materials Project", "solid Fe₄S₅ from Alexandria"]}, "unpaired_electrons": {"+1": 5, "0": 4}, "capture_of_a_carrier": {"charge_before": 0, "captures": "hole", "zero_phonon_line_eV": 1.54, "relaxation_energy_eV": 0.35, "mean_phonon_energy_meV": 34, "huang_rhys_factor": 10.1, "classical_barrier_to_nonradiative_capture_eV": 1.02, "emission_peak_if_radiative_eV": 1.19, "emission_width_at_300_K_eV": 0.34}}, "ground_state": {"method": "r²SCAN", "program": "our DFT code", "energy_above_hull_meV_per_atom": 34, "magnetic_order": "none"}, "notes_on_the_results": {"notes": ["Charges from +4 to −2 were calculated, in a supercell of 72 atoms whose images lie 11.5 Å apart. There, at one mean-value k-point, away from Γ, VASP relaxed 36 defect structures with PBEsol, and then, with r²SCAN, the best at each charge that the defect held. A relaxation stops, often at its first step in the second functional, once it is predicted to gain under 4 meV more in the first or 8 meV in the second, and that gain is counted. One that runs out of steps may have up to 50 meV left. The size correction (after Kumagai and Oba) uses a static permittivity of 9.1 to 9.9 by axis. Of three sites it is on the one that is lowest at a charge of 0, by 0.18 and 0.31 eV in PBEsol. Its other charges were started only there, and on another site its levels may differ.", "Aligned by the mean electrostatic potential, HSE06's valence-band top lies 0.40 eV below r²SCAN's, and its conduction-band bottom 0.15 eV above r²SCAN's, whose gap is 2.20 eV with the supercell's settings. These values leave out spin–orbit coupling, which hardly changes the ground state's gap. Unless it is said below, a deep level stays put while those edges move, so its depth changes by that edge's shift.", "No negative state was found to be stable in the gap (though the crossing (0/−1) lies only 0.19 eV inside the conduction band).", "At a charge of 0, with four unpaired electrons and 94% of the atoms' spin on one Fe, it has 4 S at 2.35 Å, where Mg had 4 S at 2.44 Å. At a charge of +1, with five unpaired electrons and 85% of the atoms' spin on one Fe, it has 4 S at 2.29 to 2.32 Å, where Mg had 4 S at 2.44 Å.", "These energies put the crystal 34 meV per atom above its competing phases of other formulas, so it is taken as level with them, which narrows the chemical potentials' range or fixes them.", "At a charge of 0 the defect can capture a hole from the valence-band top, which frees 1.54 eV. The atoms then move, by 3.4 amu^½ Å in mass-weighted distance, and give 0.35 eV to phonons, so the emission peaks at 1.19 eV. Of that relaxation, 0.16 eV is the correction for the cell's size, mostly for the ions' polarisation beyond it. The motion and its forces are only those within the cell. By the forces that set off that motion, the phonons' mean energy is 34 meV, and so the Huang–Rhys factor is 10. That makes the band 0.26 eV wide at half its height in the cold, and 0.34 eV at 300 K. The two states' parabolas cross 1.0 eV up, which is the classical barrier to capture without light. Any error in HSE06's gap passes into these energies. Stiff modes rule the phonons' mean energy, so the Huang–Rhys factor is a lower bound. This isn't the light of a transition within Fe's own d or f shells, which wasn't calculated. In our tests in GaN, this method's emission peaks were 0.15 to 0.9 eV too low.", "These numbers aren't settled, and are only for information. With the Fermi level at the valence-band top, the formation energy came out at −0.79 eV at a charge of +3.", "With the Fermi level at the valence-band top, the formation energy is 8.79 eV at a charge of −2. By these runs that charge is never stable, and in a larger cell the defect may not keep it.", "With the Fermi level less than 1.28 eV above the valence-band top its energy is below zero, so it would form until it had pushed the Fermi level back."]}, "run_times": {"this_property": ["Our DFT code, r²SCAN single point (24 atoms, 25 k-points): 18 s on 4 vCPUs (AMD EPYC).", "Our DFT code, HSE06 single point (24 atoms, 25 k-points): 1.7 min on 32 vCPUs (AMD EPYC).", "Our DFT code, r²SCAN single point with band energies (24 atoms, 32 k-points, bands at 4 k-points): 32 s on 4 vCPUs (AMD EPYC).", "Our DFT code, r²SCAN DFPT Γ-point phonons, permittivity and Born charges with their ground state (24 atoms, 32 k-points, further k-points of its own for the field's response): 3.4 min on 16 vCPUs (AMD EPYC).", "pydefect, finite-size charge corrections, 39 runs: 2 to 4 s each on 4 vCPUs (AMD EPYC), summing to 1.9 min.", "Its runs, timed or not, include those on the perfect crystal, and any on an element, but not those behind its hull of competing phases."]}}